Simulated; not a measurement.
{"series": "The ions of RuMeClₙ, in the gas", "what_changes": "the number of Cl ligands, n", "about": "These values are gathered from the members' own records, and the series may have further members that aren't given here. A pair of members is compared in the methods that have both. The methods disagree on it if two put it in opposite orders, each by more than any stated margin, and it's otherwise too close to tell if one is within that margin. Signs are counted likewise. A percentage is null where the mean size is within the margin. Agreement between methods doesn't show that they're right.", "quantities": [{"quantity": "the vertical ionisation energy, in eV", "methods_and_checks": ["Single points in PySCF, in a triple-zeta basis with diffuse functions (quadruple zeta for CCSD(T)), on ωB97X-D3(BJ) structures, with a shared spin–orbit shift and, unless the value is vertical, zero-point energy. A member may never have been made. The check that follows covers only the members that are marked as within it. On 24 measured vertical ionisation energies of transition metals' compounds (d⁰ and d¹⁰ halides and oxides, metallocenes and two carbonyls), ωB97M-V is off by a mean of 0.22 eV (2.3%), which passes the limit of 5% that was set beforehand, as do its trends."], "members": [{"member": "RuMe", "ωB97M-V": 7.53, "PBE0-D3(BJ)": 7.5, "r²SCAN-D4": 7.51, "B2GP-PLYP-D3(BJ)": 7.48, "CCSD(T)": 7.46}, {"member": "RuMeCl", "note": "In the reference determinant of CCSD(T), RuMeCl⁺ at the neutral's structure is a mixture of spins (⟨S²⟩ is 4.17, against 3.75 for a pure quartet), which makes CCSD(T) and B2GP-PLYP-D3(BJ) less sure. The triplet of RuMeCl lies too close to its quintet to be sure of its spin.", "ωB97M-V": 9.08, "PBE0-D3(BJ)": 9.05, "r²SCAN-D4": 8.92, "B2GP-PLYP-D3(BJ)": 9.25, "CCSD(T)": 9.24}, {"member": "RuMeCl2", "ωB97M-V": 9.44, "PBE0-D3(BJ)": 9.16, "r²SCAN-D4": 8.89, "B2GP-PLYP-D3(BJ)": 9.23, "CCSD(T)": 9.26}, {"member": "RuMeCl3", "note": "The methods disagree on the spin of RuMeCl3: the triplet is lower in r²SCAN-D4, by up to 0.02 eV. The relaxed RuMeCl3 is taken as the singlet in every method.", "ωB97M-V": 9.34, "PBE0-D3(BJ)": 9.04, "r²SCAN-D4": 8.74, "B2GP-PLYP-D3(BJ)": 8.97, "CCSD(T)": 9.14}], "agreement": {"margin": 0.05, "all methods": {"on_each_member's_sign": {"agree": 4, "disagree": 0}, "on_each_pair's_order": {"agree": 4, "disagree": 1, "too_close_to_tell": 1}}, "PBE0-D3(BJ) against ωB97M-V": {"on_each_member's_sign": {"agree": 4, "disagree": 0}, "on_each_pair's_order": {"agree": 5, "disagree": 0, "too_close_to_tell": 1}, "mean_difference": -0.16, "mean_absolute_difference_as_percent_of_the_mean_size": 1.8, "mean_absolute_difference_in_changes_between_members_as_percent_of_their_mean_size": 17.7}, "r²SCAN-D4 against ωB97M-V": {"on_each_member's_sign": {"agree": 4, "disagree": 0}, "on_each_pair's_order": {"agree": 4, "disagree": 1, "too_close_to_tell": 1}, "mean_difference": -0.332, "mean_absolute_difference_as_percent_of_the_mean_size": 3.8, "mean_absolute_difference_in_changes_between_members_as_percent_of_their_mean_size": 35.6}, "B2GP-PLYP-D3(BJ) against ωB97M-V": {"on_each_member's_sign": {"agree": 4, "disagree": 0}, "on_each_pair's_order": {"agree": 4, "disagree": 1, "too_close_to_tell": 1}, "mean_difference": -0.115, "mean_absolute_difference_as_percent_of_the_mean_size": 2.3, "mean_absolute_difference_in_changes_between_members_as_percent_of_their_mean_size": 29.7}, "CCSD(T) against ωB97M-V": {"on_each_member's_sign": {"agree": 4, "disagree": 0}, "on_each_pair's_order": {"agree": 4, "disagree": 1, "too_close_to_tell": 1}, "mean_difference": -0.0725, "mean_absolute_difference_as_percent_of_the_mean_size": 1.7, "mean_absolute_difference_in_changes_between_members_as_percent_of_their_mean_size": 19.9}}}, {"quantity": "the adiabatic ionisation energy, in eV", "methods_and_checks": ["Single points in PySCF, in a triple-zeta basis with diffuse functions (quadruple zeta for CCSD(T)), on ωB97X-D3(BJ) structures, with a shared spin–orbit shift and, unless the value is vertical, zero-point energy. A member may never have been made. Each ion has the lowest form that any start reached. Other isomers weren't searched for, and may lie lower. The check that follows covers only the members that are marked as within it. On 23 measured adiabatic ionisation energies of transition metals' compounds (small oxides, carbonyls, Cp compounds and three monofluorides), ωB97M-V is off by a mean of 0.22 eV (2.9%), which passes the limit of 5% that was set beforehand, as do its trends."], "members": [{"member": "RuMe", "note": "The triplet of RuMe⁺ lies too close to its quintet to be sure of its spin.", "ωB97M-V": 7.51, "PBE0-D3(BJ)": 7.46, "r²SCAN-D4": 7.46, "B2GP-PLYP-D3(BJ)": 7.44, "CCSD(T)": 7.42}, {"member": "RuMeCl", "note": "The triplet of RuMeCl lies too close to its quintet to be sure of its spin.", "ωB97M-V": 8.18, "PBE0-D3(BJ)": 8.1, "r²SCAN-D4": 7.99, "B2GP-PLYP-D3(BJ)": 8.16, "CCSD(T)": 8.21}, {"member": "RuMeCl2", "note": "The methods disagree on the spin of RuMeCl2⁺: the quintet is lower in PBE0-D3(BJ) and r²SCAN-D4, by up to 0.09 eV. The relaxed RuMeCl2⁺ is taken as the triplet in every method.", "ωB97M-V": 9.22, "PBE0-D3(BJ)": 9.08, "r²SCAN-D4": 8.85, "B2GP-PLYP-D3(BJ)": 9.01, "CCSD(T)": 9.2}, {"member": "RuMeCl3", "note": "The methods disagree on the spin of RuMeCl3: the triplet is lower in r²SCAN-D4, by up to 0.02 eV. The relaxed RuMeCl3 is taken as the singlet in every method.", "ωB97M-V": 9.23, "PBE0-D3(BJ)": 8.93, "r²SCAN-D4": 8.68, "B2GP-PLYP-D3(BJ)": 8.87, "CCSD(T)": 9.06}], "agreement": {"margin": 0.05, "all methods": {"on_each_member's_sign": {"agree": 4, "disagree": 0}, "on_each_pair's_order": {"agree": 5, "disagree": 0, "too_close_to_tell": 1}}, "PBE0-D3(BJ) against ωB97M-V": {"on_each_member's_sign": {"agree": 4, "disagree": 0}, "on_each_pair's_order": {"agree": 5, "disagree": 0, "too_close_to_tell": 1}, "mean_difference": -0.143, "mean_absolute_difference_as_percent_of_the_mean_size": 1.7, "mean_absolute_difference_in_changes_between_members_as_percent_of_their_mean_size": 13.1}, "r²SCAN-D4 against ωB97M-V": {"on_each_member's_sign": {"agree": 4, "disagree": 0}, "on_each_pair's_order": {"agree": 5, "disagree": 0, "too_close_to_tell": 1}, "mean_difference": -0.29, "mean_absolute_difference_as_percent_of_the_mean_size": 3.4, "mean_absolute_difference_in_changes_between_members_as_percent_of_their_mean_size": 27.1}, "B2GP-PLYP-D3(BJ) against ωB97M-V": {"on_each_member's_sign": {"agree": 4, "disagree": 0}, "on_each_pair's_order": {"agree": 5, "disagree": 0, "too_close_to_tell": 1}, "mean_difference": -0.165, "mean_absolute_difference_as_percent_of_the_mean_size": 1.9, "mean_absolute_difference_in_changes_between_members_as_percent_of_their_mean_size": 18.7}, "CCSD(T) against ωB97M-V": {"on_each_member's_sign": {"agree": 4, "disagree": 0}, "on_each_pair's_order": {"agree": 5, "disagree": 0, "too_close_to_tell": 1}, "mean_difference": -0.0625, "mean_absolute_difference_as_percent_of_the_mean_size": 0.9, "mean_absolute_difference_in_changes_between_members_as_percent_of_their_mean_size": 10.8}}}, {"quantity": "the adiabatic electron affinity, in eV", "methods_and_checks": ["Single points in PySCF, in a triple-zeta basis with diffuse functions (quadruple zeta for CCSD(T)), on ωB97X-D3(BJ) structures, with a shared spin–orbit shift and, unless the value is vertical, zero-point energy. A member may never have been made. Each ion has the lowest form that any start reached. Other isomers weren't searched for, and may lie lower. The check that follows covers only the members that are marked as within it. On 36 measured adiabatic electron affinities of transition metals' compounds (mostly oxides and carbonyls, with only two halides), ωB97M-V is off by a mean of 0.20 eV (9.8%), which passes the limit of 12% that was set beforehand, as do its trends."], "members": [{"member": "RuMe", "note": "In ωB97M-V, RuMe⁻ is a mixture of spins (⟨S²⟩ is 2.24, against 2.00 for a pure triplet), and no energy is corrected for that.", "ωB97M-V": 0.7, "PBE0-D3(BJ)": 0.64, "r²SCAN-D4": 0.78, "B2GP-PLYP-D3(BJ)": 0.59, "CCSD(T)": 0.83}, {"member": "RuMeCl", "note": "The triplet of RuMeCl lies too close to its quintet to be sure of its spin.", "ωB97M-V": 2.2, "PBE0-D3(BJ)": 1.93, "r²SCAN-D4": 1.93, "B2GP-PLYP-D3(BJ)": 2.15, "CCSD(T)": 2.15}, {"member": "RuMeCl2", "ωB97M-V": 2.65, "PBE0-D3(BJ)": 2.38, "r²SCAN-D4": 2.32, "B2GP-PLYP-D3(BJ)": 2.51, "CCSD(T)": 2.5}, {"member": "RuMeCl3", "note": "The methods disagree on the spin of RuMeCl3: the triplet is lower in r²SCAN-D4, by up to 0.02 eV. The relaxed RuMeCl3 is taken as the singlet in every method. The methods disagree on the spin of RuMeCl3⁻: the quartet is lower in PBE0-D3(BJ) and r²SCAN-D4, by up to 0.11 eV. The relaxed RuMeCl3⁻ is taken as the doublet in every method. Its own record has more doubts.", "ωB97M-V": 3.38, "PBE0-D3(BJ)": 3.16, "r²SCAN-D4": 3.0, "B2GP-PLYP-D3(BJ)": 3.05, "CCSD(T)": 3.26}], "agreement": {"margin": 0.05, "all methods": {"on_each_member's_sign": {"agree": 4, "disagree": 0}, "on_each_pair's_order": {"agree": 6, "disagree": 0}}, "PBE0-D3(BJ) against ωB97M-V": {"on_each_member's_sign": {"agree": 4, "disagree": 0}, "on_each_pair's_order": {"agree": 6, "disagree": 0}, "mean_difference": -0.205, "mean_absolute_difference_as_percent_of_the_mean_size": 9.2, "mean_absolute_difference_in_changes_between_members_as_percent_of_their_mean_size": 8.0}, "r²SCAN-D4 against ωB97M-V": {"on_each_member's_sign": {"agree": 4, "disagree": 0}, "on_each_pair's_order": {"agree": 6, "disagree": 0}, "mean_difference": -0.225, "mean_absolute_difference_as_percent_of_the_mean_size": 11.9, "mean_absolute_difference_in_changes_between_members_as_percent_of_their_mean_size": 17.0}, "B2GP-PLYP-D3(BJ) against ωB97M-V": {"on_each_member's_sign": {"agree": 4, "disagree": 0}, "on_each_pair's_order": {"agree": 6, "disagree": 0}, "mean_difference": -0.158, "mean_absolute_difference_as_percent_of_the_mean_size": 7.1, "mean_absolute_difference_in_changes_between_members_as_percent_of_their_mean_size": 10.2}, "CCSD(T) against ωB97M-V": {"on_each_member's_sign": {"agree": 4, "disagree": 0}, "on_each_pair's_order": {"agree": 6, "disagree": 0}, "mean_difference": -0.0475, "mean_absolute_difference_as_percent_of_the_mean_size": 5.0, "mean_absolute_difference_in_changes_between_members_as_percent_of_their_mean_size": 10.7}}}, {"quantity": "the peak of the total cross section for ionisation by electrons, in Å²", "methods_and_checks": ["The binary-encounter-Bethe (BEB) model, on PySCF's Hartree–Fock orbitals with its threshold moved to DFT's ionisation energy, or on G₀W₀'s levels from ωB97X-D3(BJ). Both have core potentials beyond Ne. On 1 measured peak cross section of a transition metal's compound, BEB on Hartree–Fock's levels is off by 0.30 Å² (2.0%), but that is too few to judge."], "members": [{"member": "RuMe", "BEB on Hartree–Fock's levels": 10.1, "BEB on G₀W₀'s levels": 11.7}, {"member": "RuMeCl", "note": "The triplet of RuMeCl lies too close to its quintet to be sure of its spin.", "BEB on Hartree–Fock's levels": 11.0, "BEB on G₀W₀'s levels": 12.9}, {"member": "RuMeCl2", "BEB on Hartree–Fock's levels": 13.5, "BEB on G₀W₀'s levels": 15.9}, {"member": "RuMeCl3", "note": "The methods disagree on the spin of RuMeCl3: the triplet is lower in r²SCAN-D4, by up to 0.02 eV. The relaxed RuMeCl3 is taken as the singlet in every method.", "BEB on Hartree–Fock's levels": 16.6, "BEB on G₀W₀'s levels": 19.1}], "agreement": {"BEB on G₀W₀'s levels against BEB on Hartree–Fock's levels": {"on_each_member's_sign": {"agree": 4, "disagree": 0}, "on_each_pair's_order": {"agree": 6, "disagree": 0}, "mean_difference": 2.1, "mean_absolute_difference_as_percent_of_the_mean_size": 16.4, "mean_absolute_difference_in_changes_between_members_as_percent_of_their_mean_size": 14.5}}}, {"quantity": "the mean static electronic polarisability, in Å³", "methods_and_checks": ["ωB97M-V without its VV10 term, in PySCF, with all electrons in x2c-TZVPPall and diffuse functions. The polarisability is the electronic part alone, from the dipole in small static fields. The check that follows covers only the members that are marked as within it. On 16 measured polarisabilities (of hydrides, halides, three metallocenes and OsO4), ωB97M-V is off by a mean of 0.31 Å³ (3.6%), which passes the limit of 6% that was set beforehand, as do its trends."], "members": [{"member": "RuMe", "ωB97M-V": 9.22}, {"member": "RuMeCl", "note": "The triplet of RuMeCl lies too close to its quintet to be sure of its spin.", "ωB97M-V": 10.3}, {"member": "RuMeCl2", "ωB97M-V": 12.4}, {"member": "RuMeCl3", "note": "The methods disagree on the spin of RuMeCl3: the triplet is lower in r²SCAN-D4, by up to 0.02 eV. The relaxed RuMeCl3 is taken as the singlet in every method.", "ωB97M-V": 15.2}]}]}